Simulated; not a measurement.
{"formula": "Y6Zn5In", "space_group": "Immm", "property": "plasma frequency and Fermi velocity", "method": {"name": "r²SCAN", "program": "The DFT code and BoltzTraP2 26.3.1", "known_error": "In our tests on 28 metals, its plasma frequencies missed the measured ones by 13% in the median and were mostly too high, most of all in the magnets Fe and FeSn, at 1.7 and 2.6 times the measured."}, "notes": ["BoltzTraP2 interpolated the bands from 6084 irreducible k-points. The sums over the Fermi surface are at 300 K, without spin–orbit coupling. The plasma frequency is Drude's, unscreened. All electrons are taken to have one mean free path λ, which isn't calculated. Correlations that make electrons heavier are left out."], "structure": {"cell": {"a": 5.082, "b": 7.231, "c": 15.246}, "sites": [["Y", "4g", 0, 0.2388, 0], ["Y", "8l", 0, 0.2558, 0.3293], ["Zn", "2b", 0, 0.5, 0.5], ["Zn", "4i", 0, 0, 0.1675], ["Zn", "4j", 0.5, 0, 0.335], ["In", "2c", 0.5, 0.5, 0]], "relaxed_in": "r²SCAN", "starting_structure": "a calculated one from the Alexandria database"}, "values": {"plasma_frequency_eV": 3.23, "rms_fermi_velocity_1e5_m_per_s": 3.33, "resistivity_times_mean_free_path_1e-16_ohm_m2": 17.4, "lowest_plasma_frequency_eV": 3.14, "highest_plasma_frequency_eV": 3.39, "resistivity_times_mean_free_path_along_best_axis_1e-16_ohm_m2": 15.9, "resistivity_times_mean_free_path_along_worst_axis_1e-16_ohm_m2": 18.7}, "ground_state": {"method": "r²SCAN", "program": "dft", "energy_above_hull_meV_per_atom": 13, "magnetic_order": "none"}, "notes_on_the_results": {"notes": ["The plasma frequency is 3.39 eV along a, 3.16 along b and 3.14 along c, with a root mean square of 3.23. On their own k-mesh, these sums have 0.84 states per eV and atom at the Fermi level.", "The resistivity times λ is 15.9 × 10⁻¹⁶ Ω m² along a, 17.9 along b and 18.7 along c, with a harmonic mean of 17.4."]}, "run_times": {"this_property": ["r²SCAN single point with band energies, 14 runs (12 atoms, 160 k-points): from 10 s (bands at 50 k-points) to 77 s (bands at 2,028 k-points) on 16 vCPUs, summing to 9.2 min.", "BoltzTraP2, band interpolation and Boltzmann transport, 5 runs (12 atoms): from 4 s (7 bands, 50 irreducible k-points) to 32 s (8 bands, 2,236 irreducible k-points) on 4 vCPUs (AMD EPYC), summing to 52 s.", "BoltzTraP2, band interpolation and Boltzmann transport (12 atoms, 8 bands, 6,084 irreducible k-points): 1.8 min on 32 vCPUs (Intel Xeon).", "Together these used 3.5 vCPU-hours."]}}